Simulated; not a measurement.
{"formula": "Li2RaP2", "space_group": "I4/mmm", "property": "spin–orbit splittings at the band edges", "method": {"name": "r²SCAN with spin–orbit coupling", "program": "dft", "known_error": "In our tests on 11 semiconductors with no atom heavier than tellurium, r²SCAN's split-off energies were typically 5% under the measured ones (in Carrier and Wei, arXiv:cond-mat/0403409), while its gaps are usually too narrow, and its spin splittings have had only one test against measurement (Sakano et al., arXiv:1205.3005)."}, "notes": ["The bands, and so the gap, were made self-consistent with spin–orbit coupling, with no atom moved.", "The crystal has an inversion, which with time reversal keeps every level twofold, so no band's spins are split.", "Coordinates of k are in the reciprocal axes of the conventional cell.", "The remaining notes are on the crystal's structure and ground state.", "Nearly all the compounds of Ra from which the hull is built are copies of like elements' compounds, so a missing competing phase is likelier than usual."], "values": {"r²SCAN_gap_without_the_coupling_eV": 0.65, "r²SCAN_gap_with_the_coupling_eV": 0.64, "valence_top_at": "zone-boundary point k = (0, 0, 1)", "conduction_bottom_at": "Γ", "valence_spin_splitting_meV": 0, "valence_spin_splitting_coefficient_α_eV_Å": 0, "conduction_spin_splitting_meV": 0, "conduction_spin_splitting_coefficient_α_eV_Å": 0}, "structure": {"cell": {"a": 4.564, "c": 10.05}, "sites": [["Li", "4d", 0, 0.5, 0.25], ["Ra", "2a", 0, 0, 0], ["P", "4e", 0, 0, 0.3853]], "relaxed_in": "r²SCAN", "starting_structure": "a guess, made by putting other elements into another crystal's structure, with its cell estimated from like compounds, by learned potentials and a fit to DFT's volumes"}, "ground_state": {"method": "r²SCAN", "program": "dft", "energy_above_hull_meV_per_atom": 0, "magnetic_order": "none"}, "notes_on_the_results": {"notes": ["Without the coupling, neither edge is a threefold level that lies clear of the other bands, so no split-off energy is given.", "The remaining notes are on the crystal's structure and ground state.", "At its size, the gap in r²SCAN is typically 20 to 40% too narrow, by our tests, and can be under half the real one."]}, "run_times": {"this_property": ["r²SCAN+SOC single point with band energies (5 atoms, 147 k-points, with a search for the band edges over many further k-points): 19 s on 16 vCPUs (Intel Xeon)."]}}